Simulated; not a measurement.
{"material": "amorphous SiO₂/largely crystalline HfO₂ with an oxide layer of 50% Tb and 50% Zr", "family": "dipole layers between amorphous silica and largely crystalline hafnia", "design": {"dopant": "Zr", "codopant": "Tb", "share": 50}, "added_cations_1e14_per_cm2": {"Tb": 3.63, "Zr": 3.63}, "method": "Learned potentials made this structure. NEP89 quenched the two films, and PET-MAD relaxed them, and then, with every mass set to 25 u, melted the middle of the stack at 5000 K, held it at 3200 K for 4.5 ps, cooled it to 1400 K in 9 ps and then to 100 K, and relaxed it. r²SCAN in our DFT code at 500 eV (PAW, Γ point, dipole correction) then relaxed it for up to 12 steps, towards 0.12 eV/Å. Atoms tagged 0 stayed where the potentials put them, and those tagged 2 moved as one body. The undoped stacks' and crystalline oxides' values were calculated beforehand in our DFT code, with the same PAW files. A threshold shift is the vacuum step of a blank, which is the same stack with a layer of HfO₂, less this stack's. The learned potential is poor for open 4f shells, so it melted Y in place of Tb, and only the DFT relaxation tells the two apart. There Tb is trivalent, with its 4f electrons held in the core, so their levels are left out of the gap.", "check_against_measurements": "This method missed its check: for six elements, differences between mean shifts were 0.32 V off, where 0.25 was allowed and predicting no change gives 0.44. That supports a large change's direction, and not its size. The other quantities are unchecked. No measured shift was compared for Tb. No measured shift was compared for Zr.", "limits": "There is no silicon channel, gate metal or fixed charge, and the layer was put at the interface by hand. The potentials have no explicit long-range electrostatics. PET-MAD's energies favour large dipoles more than r²SCAN's do, so it probably exaggerates differences between layers. The slab's free faces can set its gap. The melt's height is fixed by an assumed volume for each oxide, which the added thickness mostly repeats.", "note": "This is one small glass. Its step scatters from glass to glass by 0.6 to 1.2 V, depending on the layer, so only the mean of many is a prediction. A state's shares are as our DFT code divides it among the atoms, and another division would give other shares.", "caution": "Some of these results are doubtful; see the notes after them.", "zero_of_the_shifts": "The blank only adds HfO₂ to HfO₂, which should shift nothing, yet its vacuum step lies 0.26 ± 0.05 V from that of the stack with no layer, for an unknown cause. So the zero of these shifts is unsure by about that much, and those from the blank were mostly more negative than the measured ones.", "threshold_shift_of_all_cells_V": {"mean": -0.348, "standard_error": 0.06, "cells": 125, "mean_from_the_stack_with_no_layer": -0.085}, "r2SCAN": {"vacuum_step_hafnia_less_silica_eV": -1.774, "slab_gap_eV": 4.252, "highest_filled_state_shares": {"O": 0.94, "Si": 0.0, "Hf": 0.04, "Zr": 0.0, "Tb": 0.01}, "lowest_empty_state_shares": {"O": 0.4, "Si": 0.0, "Hf": 0.59, "Zr": 0.0, "Tb": 0.01}, "threshold_shift_V": -0.229, "largest_force_left_eV_per_angstrom": 0.088, "dopants": {"Tb": {"effective_coordination_number": 5.53, "oxygen_bond_angstrom": 2.266, "share_of_its_oxygens_on_Si": 0.64, "share_of_its_oxygens_on_Hf": 0.59}, "Zr": {"effective_coordination_number": 4.65, "oxygen_bond_angstrom": 2.036, "share_of_its_oxygens_on_Si": 0.62, "share_of_its_oxygens_on_Hf": 0.31}}, "Si_O_Si_bridges": 37, "oxygens_on_one_Si": 23, "O_O_bonds": 0}, "structure_from_the_learned_potentials": {"cell_angstrom": [10.5, 10.5, 30.0], "elements": "O O Si O Si Si Si O O O O Si O O O O O O O Si O Si O Si O Si Si O O Si O Si O O O O O Si O O Si O Si Si O O Si O O O O Si Si O O O Si O Si O O O O O O O O Si O Si Si O Hf O O Hf O Hf O O Hf O Hf O O O O O Hf Hf O O Hf O O O O Hf O O Hf O O O O O O O Hf Hf O O O O Hf O Hf O Hf Hf O O Hf Hf Hf O O Hf O O Hf O Hf O O O O Hf O Hf O O O O O Zr O O Zr Tb O Zr O O O O O Tb Tb O O O O Tb O Zr", "tags": "0111000110110110100101010110110110111100010001011111101100011000100111012211111112222121122112112121121111221221212222211222112122222111221121211111111111111111111111", "positions_angstrom": [[1.367, 3.552, 9.266], [0.804, 5.285, 11.328], [5.011, 4.282, 10.373], [8.151, 3.822, 10.97], [2.68, 0.043, 7.471], [1.785, 3.06, 7.769], [7.221, 2.867, 6.154], [3.504, 0.784, 15.207], [8.872, 9.22, 11.217], [1.906, 1.447, 7.702], [6.885, 0.711, 11.413], [4.646, 0.019, 14.304], [5.672, 4.278, 8.858], [9.947, 10.2, 19.093], [10.153, 6.184, 13.61], [3.459, 10.0, 8.817], [2.291, 6.342, 13.167], [0.466, 3.497, 6.844], [2.461, 7.602, 8.796], [7.251, 2.978, 14.798], [6.526, 1.433, 5.753], [7.373, 7.249, 16.355], [8.234, 2.994, 7.506], [7.991, 10.479, 10.492], [9.153, 5.465, 6.777], [7.647, 5.288, 10.597], [10.214, 1.456, 11.476], [6.089, 9.77, 6.987], [9.204, 1.052, 10.242], [5.936, 1.81, 12.161], [8.081, 5.749, 9.095], [0.043, 9.231, 11.094], [0.609, 2.792, 11.397], [5.876, 3.805, 6.367], [4.158, 9.017, 13.884], [8.412, 6.209, 11.719], [6.004, 5.46, 10.961], [1.828, 3.986, 10.829], [10.291, 7.312, 8.09], [7.688, 7.738, 7.565], [4.943, 3.433, 7.678], [3.052, 0.306, 19.148], [8.811, 6.591, 7.897], [9.366, 3.856, 6.624], [3.839, 0.305, 6.323], [3.784, 8.252, 10.939], [5.399, 0.698, 6.719], [2.572, 3.761, 12.406], [8.502, 6.15, 16.685], [7.396, 2.214, 18.045], [1.457, 0.414, 21.259], [0.803, 6.463, 12.496], [5.058, 7.67, 18.193], [5.242, 8.067, 8.777], [3.411, 4.607, 10.347], [1.51, 5.008, 21.254], [3.756, 8.474, 9.348], [8.5, 3.417, 5.235], [6.584, 8.789, 8.154], [5.235, 2.839, 11.12], [0.577, 7.925, 11.864], [1.533, 9.385, 7.174], [3.312, 3.668, 7.467], [7.314, 9.8, 9.203], [6.659, 2.708, 13.306], [0.505, 9.265, 9.567], [5.182, 1.82, 7.91], [10.44, 9.699, 17.59], [9.314, 1.742, 12.813], [3.142, 4.927, 13.369], [1.046, 8.33, 8.353], [0.588, 0.101, 11.754], [8.462, 9.617, 23.231], [4.964, 0.552, 24.758], [0.436, 3.598, 14.658], [3.273, 1.299, 20.773], [1.515, 9.476, 17.23], [3.355, 0.148, 17.285], [4.9, 10.301, 21.214], [6.951, 10.283, 19.004], [8.708, 3.399, 19.16], [10.21, 5.485, 22.949], [1.458, 4.366, 23.235], [3.212, 0.229, 22.946], [3.21, 5.476, 22.94], [8.429, 9.899, 21.095], [10.212, 0.234, 22.938], [6.212, 7.574, 19.379], [10.294, 6.005, 20.797], [6.712, 6.952, 24.331], [1.46, 0.551, 24.759], [5.268, 2.168, 20.178], [1.974, 2.383, 15.055], [1.457, 2.993, 24.709], [8.554, 7.152, 20.373], [9.513, 0.024, 16.576], [4.957, 2.994, 24.713], [8.282, 8.729, 19.207], [3.21, 2.95, 22.753], [3.127, 4.16, 14.804], [5.504, 3.05, 18.371], [8.459, 5.805, 24.765], [0.948, 0.827, 14.501], [10.272, 4.908, 19.195], [0.034, 2.336, 19.492], [8.3, 1.983, 20.626], [10.21, 8.208, 22.752], [6.711, 8.206, 22.748], [6.826, 5.857, 20.572], [10.212, 6.955, 24.337], [4.961, 5.803, 24.754], [4.997, 5.32, 21.117], [10.212, 2.958, 22.751], [5.088, 1.268, 17.43], [3.212, 6.95, 24.328], [3.211, 8.202, 22.744], [10.213, 1.701, 24.333], [6.713, 0.233, 22.941], [6.712, 1.699, 24.336], [9.907, 4.782, 15.977], [2.66, 2.933, 19.733], [8.462, 0.551, 24.759], [1.461, 9.616, 23.23], [3.212, 1.699, 24.337], [10.067, 0.856, 20.757], [9.946, 8.153, 17.888], [8.461, 8.246, 24.704], [1.324, 3.475, 18.412], [4.96, 8.244, 24.702], [8.463, 2.993, 24.707], [4.961, 4.362, 23.234], [6.712, 5.481, 22.943], [8.462, 4.368, 23.236], [7.932, 1.606, 15.362], [9.183, 9.218, 13.917], [1.185, 5.259, 17.003], [1.463, 8.245, 24.703], [4.962, 9.616, 23.23], [8.354, 4.148, 14.599], [6.626, 0.745, 20.733], [1.463, 5.804, 24.76], [1.185, 7.289, 20.061], [6.706, 2.954, 22.756], [8.493, 4.691, 21.114], [1.965, 2.099, 17.013], [4.672, 7.643, 12.578], [4.573, 9.048, 17.492], [9.712, 3.399, 17.294], [6.923, 0.426, 16.936], [1.476, 7.197, 17.96], [5.968, 10.387, 15.231], [8.204, 7.71, 13.087], [7.515, 8.692, 17.134], [6.47, 8.215, 12.291], [7.159, 7.232, 14.755], [5.818, 6.799, 16.948], [3.672, 6.98, 18.718], [3.126, 6.47, 20.902], [9.477, 4.096, 12.631], [6.886, 4.549, 19.072], [4.607, 5.668, 13.443], [6.137, 3.455, 15.858], [4.828, 0.922, 12.954], [4.846, 5.086, 15.827], [4.169, 4.261, 17.633], [9.56, 0.513, 14.521]]}, "structure_after_r2SCAN": {"cell_angstrom": [10.5, 10.5, 30.0], "elements": "O O Si O Si Si Si O O O O Si O O O O O O O Si O Si O Si O Si Si O O Si O Si O O O O O Si O O Si O Si Si O O Si O O O O Si Si O O O Si O Si O O O O O O O O Si O Si Si O Hf O O Hf O Hf O O Hf O Hf O O O O O Hf Hf O O Hf O O O O Hf O O Hf O O O O O O O Hf Hf O O O O Hf O Hf O Hf Hf O O Hf Hf Hf O O Hf O O Hf O Hf O O O O Hf O Hf O O O O O Zr O O Zr Tb O Zr O O O O O Tb Tb O O O O Tb O Zr", "tags": "0111000110110110100101010110110110111100010001011111101100011000100111012211111112222121122112112121121111221221212222211222112122222111221121211111111111111111111111", "positions_angstrom": [[1.367, 3.552, 9.266], [0.84, 5.308, 11.328], [5.018, 4.317, 10.365], [8.102, 3.828, 10.962], [2.68, 0.043, 7.471], [1.785, 3.06, 7.769], [7.221, 2.867, 6.154], [3.607, 0.843, 15.12], [8.897, 9.261, 11.211], [1.906, 1.447, 7.702], [6.956, 0.794, 11.375], [4.741, 0.047, 14.234], [5.672, 4.278, 8.858], [10.166, 10.324, 19.005], [10.199, 6.205, 13.623], [3.459, 10.0, 8.817], [2.314, 6.346, 13.186], [0.466, 3.497, 6.844], [2.461, 7.602, 8.796], [7.345, 3.042, 14.775], [6.526, 1.433, 5.753], [7.502, 7.357, 16.259], [8.234, 2.994, 7.506], [8.024, 10.515, 10.457], [9.153, 5.465, 6.777], [7.643, 5.307, 10.595], [10.256, 1.469, 11.436], [6.089, 9.77, 6.987], [9.264, 1.058, 10.189], [5.985, 1.861, 12.137], [8.081, 5.749, 9.095], [0.065, 9.248, 11.093], [0.661, 2.798, 11.383], [5.876, 3.805, 6.367], [4.252, 9.03, 13.864], [8.45, 6.211, 11.702], [6.004, 5.515, 10.933], [1.858, 4.004, 10.816], [10.291, 7.312, 8.09], [7.688, 7.738, 7.565], [4.943, 3.433, 7.678], [3.25, 0.449, 19.071], [8.811, 6.591, 7.897], [9.366, 3.856, 6.624], [3.839, 0.305, 6.323], [3.782, 8.276, 10.941], [5.399, 0.698, 6.719], [2.622, 3.78, 12.388], [8.661, 6.281, 16.544], [7.579, 2.291, 17.992], [1.666, 0.548, 21.161], [0.842, 6.48, 12.503], [5.235, 7.81, 18.114], [5.242, 8.067, 8.777], [3.419, 4.635, 10.323], [1.73, 5.215, 21.158], [3.756, 8.474, 9.348], [8.5, 3.417, 5.235], [6.584, 8.789, 8.154], [5.25, 2.892, 11.127], [0.572, 7.938, 11.874], [1.533, 9.385, 7.174], [3.312, 3.668, 7.467], [7.314, 9.8, 9.203], [6.65, 2.75, 13.33], [0.505, 9.265, 9.567], [5.182, 1.82, 7.91], [10.621, 9.825, 17.498], [9.341, 1.766, 12.756], [3.205, 4.953, 13.336], [1.046, 8.33, 8.353], [0.625, 0.116, 11.74], [8.672, 9.86, 23.138], [5.174, 0.795, 24.665], [0.551, 3.649, 14.55], [3.483, 1.464, 20.678], [1.693, 9.599, 17.132], [3.522, 0.273, 17.212], [5.111, 10.494, 21.123], [7.125, 10.391, 18.919], [8.895, 3.517, 19.035], [10.419, 5.727, 22.856], [1.667, 4.608, 23.142], [3.422, 0.472, 22.853], [3.42, 5.719, 22.847], [8.632, 10.067, 20.993], [10.422, 0.477, 22.845], [6.377, 7.707, 19.305], [10.491, 6.145, 20.678], [6.921, 7.195, 24.238], [1.669, 0.794, 24.666], [5.455, 2.325, 20.04], [2.08, 2.423, 14.944], [1.667, 3.236, 24.616], [8.74, 7.299, 20.275], [9.676, 0.145, 16.507], [5.166, 3.237, 24.62], [8.479, 8.872, 19.124], [3.419, 3.193, 22.66], [3.271, 4.182, 14.76], [5.695, 3.207, 18.226], [8.668, 6.047, 24.672], [1.03, 0.881, 14.398], [10.502, 5.042, 19.084], [0.222, 2.464, 19.359], [8.517, 2.142, 20.555], [10.42, 8.45, 22.659], [6.92, 8.448, 22.655], [7.019, 5.99, 20.456], [10.421, 7.197, 24.244], [5.171, 6.046, 24.661], [5.196, 5.484, 21.027], [10.422, 3.201, 22.658], [5.239, 1.412, 17.324], [3.421, 7.192, 24.235], [3.421, 8.445, 22.651], [10.422, 1.944, 24.24], [6.922, 0.476, 22.848], [6.922, 1.942, 24.243], [10.062, 4.903, 15.837], [2.817, 3.07, 19.636], [8.672, 0.794, 24.666], [1.67, 9.859, 23.137], [3.421, 1.942, 24.244], [10.278, 1.002, 20.64], [10.102, 8.288, 17.787], [8.67, 8.489, 24.611], [1.518, 3.603, 18.284], [5.17, 8.487, 24.609], [8.673, 3.236, 24.613], [5.17, 4.604, 23.141], [6.922, 5.723, 22.85], [8.671, 4.611, 23.143], [8.032, 1.671, 15.315], [9.265, 9.225, 13.914], [1.337, 5.382, 16.83], [1.673, 8.487, 24.61], [5.172, 9.858, 23.137], [8.443, 4.2, 14.531], [6.834, 0.928, 20.609], [1.673, 6.046, 24.667], [1.349, 7.453, 19.938], [6.916, 3.197, 22.662], [8.7, 4.863, 21.012], [2.113, 2.194, 16.907], [4.77, 7.683, 12.529], [4.797, 9.209, 17.429], [9.859, 3.543, 17.179], [7.031, 0.502, 16.863], [1.639, 7.312, 17.832], [6.07, 10.458, 15.144], [8.267, 7.763, 13.03], [7.67, 8.799, 17.023], [6.549, 8.271, 12.191], [7.181, 7.284, 14.67], [5.971, 6.91, 16.894], [3.835, 7.133, 18.601], [3.323, 6.717, 20.812], [9.52, 4.118, 12.566], [7.082, 4.686, 18.951], [4.66, 5.719, 13.356], [6.298, 3.579, 15.89], [4.883, 0.91, 12.86], [4.988, 5.221, 15.729], [4.291, 4.392, 17.539], [9.65, 0.55, 14.458]]}, "notes_on_the_results": {"known_limit": "Where our DFT code holds a lanthanide's 4f shell in the core, it uses pslibrary's PAW files with an added f projector. That projector was set by agreement with VASP, so a repeat in VASP isn't wholly independent. "}, "run_times": ["melt and quench of 2 cells with the learned potential PET-MAD, 64 runs (166 atoms): 2,493 to 5,575 s each on 4 vCPUs (AMD EPYC, Intel Xeon).", "r²SCAN relaxation in our DFT code, 127 runs (166 atoms): 112 to 939 s each on 16 vCPUs (AMD EPYC, Intel Xeon).", "HSE06 single point in our DFT code, 4 runs (166 atoms): 434 to 899 s each on 16 vCPUs (AMD EPYC, Intel Xeon)."]}